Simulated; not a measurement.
{"material": "amorphous In₅₁Ga₃₄Zn₁₅ oxide", "family": "amorphous oxide semiconductors", "design": {"base": "In", "second": "Zn", "second_percent": 15, "third": "Ga", "third_percent": 34, "fourth": null, "fourth_percent": 0}, "nominal_atomic_percent": {"Ga": 14.02, "In": 21.03, "O": 58.76, "Zn": 6.19}, "method": "One cell of this glass, which learned potentials quenched from the melt and DFT then relaxed. One cell's values scatter about the glass's. Springs kept the hot anions from pairing. So fast a quench leaves more disorder than a real glass has, and the composition may really crystallise or unmix. VASP then calculated the cells in r²SCAN+rVV10 at one k-point, without spin. A cell counts as relaxed if no force is over 0.15 eV/Å. A learned potential proposes how the ions follow a strain or a field, and directions in which it slides are pinned. That can leave one cell's modulus a fifth too high. The moduli are Voigt's averages, an upper bound. Neighbours are counted within 1.32 times the cation's usual distance to its three nearest anions, and their means are over the cations. The mean bond length averages each kind of bond's median. The formation energy is from the elements' crystals and molecules, whose runs had their own cutoff and k-meshes, with no correction. The electrons' responses are plain r²SCAN's. ε∞ is from our DFT code, by perturbation theory on a 3×3×3 mesh, with the cells as VASP had relaxed them. The ions' part of κ is VASP's, with Born charges from a finite field at one k-point. The spectrum is VASP's, of independent electrons on a 3×3×3 mesh, with the empty bands raised by HSE06's shift. Tauc's line is fitted where α is 30,000 to 200,000 per cm, and no gap is given where it ends well below the cells' lowest transitions. The index is at 633 nm, from our DFT code's ε∞, with that spectrum's dispersion.", "check_against_measurements": {"summary": "Against measurements on dense films and bulk glasses of oxides and oxynitrides, this method's mean error, and its root-mean-square error in a change, were: density 1% low and 5% (45 cases); Young's modulus 18% low and 21% (29 cases); index 1% high and 3% (34 cases); dielectric constant κ 3% low and 37% (76 cases); Tauc gap 13% low and 23% (31 cases, and 1 with no value). Over amorphous materials of all sorts, they were 1% high and 2% for 50 bond lengths, and 1% high and 13% for 53 coordination numbers. No formation energy or thermal conductivity was compared. Those cases had ε∞ from VASP's finite field at one k-point, so the index and κ with our DFT code's ε∞ haven't been compared with measurements.", "properties": {"density": {"bar": "met", "least_change_taken_as_resolved": "12%"}, "Young's modulus": {"bar": "missed, with an error in a change of 21% (23% among films), against a bar of 11% and 64% for predicting no change", "least_change_taken_as_resolved": "26%"}, "refractive index": {"bar": "missed, with an error in a change of 4.1% among films, against a bar of 3.5% and 19% for predicting no change", "least_change_taken_as_resolved": "7%"}, "dielectric constant κ": {"bar": "missed, with an error in a change of 37% (45% among films), against a bar of 15% and 90% for predicting no change", "least_change_taken_as_resolved": "57%"}, "mean bond length": {"bar": "missed, with an error in a change of 2.7% among films, against a bar of 2% and 22% for predicting no change", "least_change_taken_as_resolved": "4%"}, "mean coordination number": {"bar": "missed, with an error in a change of 13% (15% among films), against a bar of 10% and 69% for predicting no change", "least_change_taken_as_resolved": "17%"}}}, "atoms_in_the_cell": {"Ga": 14, "In": 20, "O": 57, "Zn": 6}, "density_g_per_cm3": 6.358, "youngs_modulus_gpa": 110.64, "mean_coordination": 5.15, "mean_bond_length_angstrom": 2.054, "formation_energy_ev_per_atom": -1.832, "static_dielectric_constant": 15.449, "refractive_index": 2.117, "bulk_modulus_gpa": 102.185, "shear_modulus_gpa": 41.924, "electronic_dielectric_constant": 4.257, "hse06_gap_between_levels_at_gamma_ev": 2.538, "failures": [], "structure_from_the_learned_potential": {"cubic_cell_side_angstrom": 10.626, "positions_angstrom": {"Ga": [[3.638, 10.203, 8.268], [9.355, 8.936, 7.217], [3.744, 1.074, 2.725], [7.442, 3.318, 7.153], [2.406, 2.068, 8.555], [8.572, 10.598, 10.327], [1.306, 7.295, 1.326], [5.874, 1.687, 5.034], [6.481, 3.078, 2.215], [4.765, 4.434, 7.119], [2.002, 3.388, 1.8], [6.614, 0.163, 7.756], [4.161, 8.161, 3.497], [6.96, 5.098, 9.991]], "In": [[4.709, 5.654, 1.685], [5.161, 2.305, 10.0], [9.884, 1.502, 7.325], [2.801, 2.772, 5.359], [9.323, 2.458, 1.25], [1.584, 0.065, 6.106], [9.789, 5.288, 2.594], [0.628, 0.107, 2.429], [3.942, 7.481, 6.396], [3.431, 9.275, 0.688], [6.623, 5.593, 4.386], [8.495, 8.167, 2.445], [0.894, 8.226, 4.326], [6.32, 8.27, 9.886], [9.795, 5.887, 6.079], [9.608, 6.8, 9.834], [8.599, 0.414, 4.433], [1.462, 7.608, 8.206], [2.62, 5.017, 9.515], [6.35, 10.612, 1.856]], "O": [[7.943, 8.081, 6.401], [5.593, 7.029, 3.088], [2.82, 7.214, 4.608], [3.277, 7.402, 1.735], [0.155, 7.738, 6.219], [4.228, 9.891, 2.576], [7.695, 7.054, 8.985], [5.867, 3.215, 6.048], [0.265, 3.842, 1.423], [6.367, 1.83, 8.361], [9.833, 7.066, 1.243], [3.225, 1.164, 7.043], [2.599, 9.074, 6.978], [8.618, 2.217, 5.732], [10.21, 0.6, 0.345], [5.061, 1.747, 1.57], [5.373, 9.431, 8.106], [6.132, 3.807, 0.455], [9.937, 10.348, 6.137], [3.528, 0.989, 9.64], [5.738, 6.405, 0.018], [8.448, 6.504, 3.737], [1.823, 10.099, 4.124], [7.905, 9.101, 0.587], [8.78, 4.87, 10.342], [2.572, 9.16, 9.451], [8.316, 10.341, 8.472], [6.854, 1.599, 3.458], [6.427, 4.619, 8.254], [7.955, 4.982, 6.09], [10.329, 8.643, 8.828], [4.828, 8.828, 5.111], [8.243, 3.797, 2.438], [5.511, 4.321, 3.176], [3.922, 3.546, 8.624], [7.631, 1.282, 0.638], [4.137, 1.484, 4.447], [7.289, 9.576, 3.442], [2.478, 3.744, 3.51], [8.887, 2.95, 8.303], [9.916, 1.558, 3.171], [1.28, 6.557, 10.245], [0.945, 0.732, 8.294], [10.49, 5.825, 8.076], [5.359, 9.796, 0.174], [3.166, 4.588, 6.124], [1.316, 9.199, 1.151], [2.177, 1.496, 1.872], [0.923, 6.565, 2.988], [6.746, 0.26, 5.903], [3.231, 6.511, 8.137], [0.879, 2.066, 5.799], [3.194, 4.423, 0.824], [1.303, 3.412, 9.188], [5.48, 6.073, 6.214], [0.065, 4.74, 4.62], [9.937, 9.34, 3.415]], "Zn": [[0.831, 10.127, 9.848], [10.129, 2.917, 4.624], [10.151, 4.118, 9.104], [7.108, 6.425, 7.266], [2.099, 5.415, 4.324], [6.665, 8.94, 5.248]]}}, "structure_relaxed_by_dft": {"cubic_cell_side_angstrom": 10.613, "positions_angstrom": {"Ga": [[3.622, 10.185, 8.254], [9.352, 8.943, 7.23], [3.714, 1.035, 2.742], [7.433, 3.305, 7.133], [2.4, 2.068, 8.556], [8.56, 10.586, 10.316], [1.321, 7.279, 1.309], [5.868, 1.657, 5.038], [6.447, 3.072, 2.24], [4.747, 4.428, 7.119], [1.999, 3.376, 1.81], [6.588, 0.137, 7.746], [4.202, 8.129, 3.483], [6.953, 5.07, 9.993]], "In": [[4.709, 5.638, 1.679], [5.154, 2.272, 10.014], [9.882, 1.513, 7.317], [2.809, 2.76, 5.366], [9.278, 2.505, 1.224], [1.585, 0.07, 6.083], [9.789, 5.29, 2.604], [0.596, 0.13, 2.397], [3.972, 7.509, 6.406], [3.433, 9.277, 0.674], [6.619, 5.553, 4.394], [8.484, 8.151, 2.469], [0.951, 8.242, 4.292], [6.311, 8.262, 9.879], [9.684, 6.019, 5.97], [9.599, 6.778, 9.822], [8.6, 0.422, 4.427], [1.449, 7.58, 8.159], [2.627, 5.011, 9.507], [6.344, 10.596, 1.854]], "O": [[8.007, 8.0, 6.366], [5.654, 7.01, 3.067], [2.854, 7.208, 4.6], [3.301, 7.386, 1.712], [0.207, 7.776, 6.196], [4.256, 9.853, 2.564], [7.699, 7.075, 8.97], [5.835, 3.202, 6.039], [0.26, 3.843, 1.434], [6.319, 1.802, 8.352], [9.787, 7.049, 1.249], [3.227, 1.167, 7.035], [2.594, 9.068, 6.951], [8.6, 2.228, 5.733], [10.197, 0.615, 0.348], [5.034, 1.736, 1.584], [5.351, 9.367, 8.075], [6.103, 3.805, 0.479], [9.92, 10.35, 6.128], [3.503, 0.968, 9.65], [5.74, 6.4, 0.017], [8.474, 6.505, 3.81], [1.842, 10.14, 4.085], [7.879, 9.102, 0.614], [8.776, 4.839, 10.327], [2.567, 9.113, 9.431], [8.293, 10.298, 8.461], [6.852, 1.588, 3.454], [6.411, 4.601, 8.255], [7.927, 4.957, 6.087], [10.325, 8.632, 8.837], [4.862, 8.823, 5.099], [8.207, 3.835, 2.451], [5.462, 4.31, 3.203], [3.915, 3.525, 8.632], [7.607, 1.303, 0.615], [4.128, 1.452, 4.458], [7.292, 9.566, 3.441], [2.464, 3.729, 3.529], [8.84, 2.907, 8.332], [9.882, 1.584, 3.156], [1.259, 6.532, 10.215], [0.943, 0.727, 8.287], [10.413, 5.857, 8.0], [5.357, 9.818, 0.143], [3.144, 4.586, 6.129], [1.321, 9.187, 1.157], [2.167, 1.484, 1.85], [0.939, 6.564, 2.978], [6.771, 0.231, 5.895], [3.242, 6.502, 8.128], [0.871, 2.072, 5.796], [3.187, 4.419, 0.828], [1.288, 3.428, 9.15], [5.473, 6.068, 6.209], [0.055, 4.771, 4.629], [9.938, 9.336, 3.413]], "Zn": [[0.837, 10.106, 9.84], [10.114, 2.946, 4.625], [10.13, 4.14, 8.992], [7.086, 6.388, 7.29], [2.091, 5.406, 4.364], [6.707, 8.886, 5.237]]}}, "run_times": ["r²SCAN response to a field in our DFT code, 4 runs (97 to 102 atoms): 28 to 30 s each on one H100."]}